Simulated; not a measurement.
{"formula": "MnN", "space_group": "Fm-3m", "property": "lattice thermal conductivity", "of": {"temperature_K": 300}, "method": {"name": "the phonons' Boltzmann equation with three-phonon, four-phonon and isotope scattering but none by electrons or spins, and wave-like tunnelling between branches, on forces from r²SCAN", "program": "The DFT code, phono3py 4.13 and FourPhonon 1.3, with our own scripts for the force constants", "known_error": "In our test on six metals, against the lattice's part in published calculations that have the electrons' scattering, three came within 15% and three were about 2 to 4 times too high, and four carbides and nitrides that we checked for their high values were 4 to 9 times too high."}, "notes": ["The conductivity is a mean over directions, for the perfect lattice as it is at 0 K, whether or not that survives to this temperature.", "The force constants were fitted to the forces in 66 randomly displaced supercells, without the long-range forces of Born charges, which need a gap.", "In r²SCAN the crystal has no gap, or one of under 0.1 eV. Heat that electrons carry, which is most of a good metal's, is left out, and so is their scattering of phonons. In our test, InAs, InSb and black phosphorus, whose calculated gaps are under 0.1 eV, came within 13% of their measured conductivities. Cu, TiC and θ-TaN came within 15% of the lattice's part in published calculations that have that scattering, but W was 4 times as high. Al was about 2 to 3.5 times as high as published even without it. TiN, HfN, TaC and NbC, which were checked for their high values, were 4 to 9 times as high as published lattice parts.", "The strongest bonds set the cubic forces' share, which says little of a loosely held atom.", "The carriers' medians are weighted by the heat that each mode carries, and that of the free path needn't be the product of the other two. These medians follow whichever modes still carry the heat, so more scattering can raise them.", "Branches are counted from the lowest at each wavevector.", "The phonons' mesh has 9,261 wavevectors, and a listed mode's share of the heat is that of all its equivalent wavevectors together. The modes nearest Γ also stand for the longer waves that the mesh misses, so their shares, and those of the lowest frequencies, depend on the mesh.", "Tunnelling between branches is in the conductivity, and is left out of the shares of the heat and of the medians. Tunnelling isn't calculated again for any figure in grains, with one isotope or without four-phonon scattering.", "The grains' walls are taken to scatter every phonon.", "The heat capacity and the diffusivity too are the vibrations' alone.", "The supercells' electrons are smeared by 0.2 eV, which weakens any anomaly that comes from the Fermi surface.", "Wavevectors q are in the reciprocal axes of the conventional cell.", "The remaining notes are on the crystal's structure and ground state.", "r²SCAN can give a metal moments that are too large, or that the real one lacks, and can choose the wrong order.", "r²SCAN's large moments on Mn made several metals' volumes over 5% too large in our tests."], "caution": "Some of these results are doubtful; see the notes after them.", "values": {"conductivity_W_per_m_K": 26, "isotopically_pure_conductivity_W_per_m_K": 26, "conductivity_in_100_nm_grains_W_per_m_K": 17, "lattice_thermal_diffusivity_mm2_per_s": 7.2, "isochoric_heat_capacity_MJ_per_m3_K": 3.66, "heat_carriers": {"median_free_path_nm": 36, "median_speed_km_per_s": 4.0, "median_lifetime_ps": 8.7, "percent_of_heat_capacity_that_carries_half_the_heat": 2.0}, "frequency_below_which_heat_is_carried_cm-1": {"50%": 136, "90%": 297}, "percent_of_heat_by_frequency_cm-1": {"0 to 50": 8, "50 to 100": 25, "100 to 150": 26, "150 to 200": 17, "200 to 250": 7, "250 to 300": 7, "300 to 350": 1, "350 to 400": 1, "400 to 450": 4, "over 450": 4}, "percent_of_heat_by_branch": {"1": 16, "2": 36, "3": 39, "4": 2, "5": 3, "6": 4}, "modes_that_carry_the_most_heat": [{"branch": 3, "at": "q = (1/21, 1/21, 1/21)", "equivalent_wavevectors": 8, "frequency_cm-1": 55, "speed_km_per_s": 8.2, "lifetime_ps": 130, "percent_of_heat": 11.8}, {"branch": 2, "at": "q = (2/21, 2/21, 0)", "equivalent_wavevectors": 12, "frequency_cm-1": 47, "speed_km_per_s": 4.3, "lifetime_ps": 94, "percent_of_heat": 2.7}, {"branch": 2, "at": "q = (2/21, 0, 0)", "equivalent_wavevectors": 6, "frequency_cm-1": 33, "speed_km_per_s": 4.2, "lifetime_ps": 130, "percent_of_heat": 2.3}, {"branch": 1, "at": "q = (2/21, 0, 0)", "equivalent_wavevectors": 6, "frequency_cm-1": 33, "speed_km_per_s": 4.2, "lifetime_ps": 130, "percent_of_heat": 2.3}, {"branch": 3, "at": "q = (2/21, 2/21, 0)", "equivalent_wavevectors": 12, "frequency_cm-1": 88, "speed_km_per_s": 7.8, "lifetime_ps": 21, "percent_of_heat": 2.0}, {"branch": 3, "at": "q = (1/7, 1/7, 1/21)", "equivalent_wavevectors": 24, "frequency_cm-1": 131, "speed_km_per_s": 7.0, "lifetime_ps": 15, "percent_of_heat": 1.9}, {"branch": 3, "at": "q = (1/7, 1/21, 1/21)", "equivalent_wavevectors": 24, "frequency_cm-1": 101, "speed_km_per_s": 7.3, "lifetime_ps": 11, "percent_of_heat": 1.8}, {"branch": 3, "at": "q = (4/21, 2/21, 2/21)", "equivalent_wavevectors": 24, "frequency_cm-1": 145, "speed_km_per_s": 6.7, "lifetime_ps": 15, "percent_of_heat": 1.7}], "heat_capacity_weighted_anharmonic_linewidth_percent_of_frequency": 1.4, "cubic_forces_at_classical_thermal_displacements_percent_of_harmonic": 17, "four_phonon_percent_of_heat_carrying_phonons_scattering": 5, "tunnelling_percent_of_conductivity": 1}, "structure": {"cell": {"a": 4.188}, "sites": [["Mn", "4a", 0, 0, 0], ["N", "4b", 0.5, 0.5, 0.5]], "relaxed_in": "r²SCAN", "starting_structure": "a calculated one from the Materials Project"}, "ground_state": {"method": "r²SCAN", "program": "dft", "energy_above_hull_meV_per_atom": 0, "magnetic_order": "antiferromagnetic"}, "notes_on_the_results": {"notes": ["The forces are those of the antiferromagnetic state that was calculated, at 0 K. Its spins then have less symmetry than the crystal, so the fit averages the force constants over their domains, and misses the harmonic forces by 10.6%. Heat that the spins carry is left out, and so is their scattering of phonons. That scattering would lower the lattice's part, above all where the spins are disordered.", "The conductivity would be 7% higher without four-phonon scattering, and 3% lower in the relaxation-time approximation.", "Our own correction for the longest sound waves, which phono3py's mesh samples poorly, gives 9% of the conductivity.", "A separate calculation of its harmonic spectrum, by frozen waves, found no imaginary mode at its own wavevectors.", "The remaining notes are on the crystal's structure and ground state.", "In its magnetic order, a distortion strains the crystal by up to 1.0%, which is averaged out in the structure that is given."]}, "run_times": {"this_property": ["Drawing of randomly displaced supercells: 1 s on 4 vCPUs (AMD EPYC).", "r²SCAN single point, 70 runs (spin-polarised): from 33 s (16 atoms, 6×6×6 k-mesh) to 3.7 min (32 atoms, 144 k-points) on 16 vCPUs, summing to 2.2 h.", "phono3py and FourPhonon, phonon Boltzmann transport with three-phonon scattering and randomly sampled four-phonon processes, after a fit of force constants to given forces (2 atoms, 9,261 three-phonon q-points): 92 s on 16 vCPUs (Intel Xeon).", "Together these used 35 vCPU-hours."]}}